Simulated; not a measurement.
{"formula": "Zr3Au4Al2", "space_group": "C2/m", "property": "orbital make-up of the electronic states", "method": {"name": "r²SCAN, with Löwdin's projections of the states", "program": "our DFT code", "known_error": "In our tests on 61 crystals, our DFT code and VASP agreed within 0.05 eV on a centre and 1 point on a share nine times in ten, but another choice of orbitals often changes a share by 10 to 60% of itself, and typically moves a centre by 0.1 eV, or by 0.3 for an early metal's d and 0.7 for a metal's p."}, "notes": ["Our DFT code projects the states on free atoms' orbitals, made orthogonal by Löwdin's method, and our own script averages over energy, so counts and shares are approximate.", "A shell's centre is the mean energy of the middle 80% of its filled states, over all its element's atoms, and its marks are the means around their 10% and 90% points. Its count includes its share of the bonds, so a formally empty shell has one too.", "Energies are from the Fermi level, and states are counted down to −12 eV, or −17 for Zr 4d and Al 3p. A shell may have gaps between its marks, so its centre is a mean and needn't be a level. Weight in a distant band can pull a mark far out, and the centre too.", "Densities of states are of both spins, and are converged to about 5%, except beside narrow peaks and in dips. Those at the Fermi level are averaged over about 0.1 eV, so beside a steep edge they take in its tail.", "The rest of the states lies in shells that aren't named, such as most elements' outer s, or in no orbital, as between the atoms. Most metals' empty p shells aren't projected on, so their neighbours' counts and shares take in part of that weight.", "These states are calculated without spin–orbit coupling, which would split Au 5d."], "caution": "The crystal's structure or ground state is in some doubt; see the notes after the results.", "structure": {"cell": {"a": 10.026, "b": 4.594, "c": 8.481, "beta": 122.7}, "sites": [["Zr", "2a", 0, 0, 0], ["Zr", "4i", 0.3377, 0, 0.3272], ["Au", "4i", 0.0687, 0, 0.3936], ["Au", "4i", 0.2912, 0, 0.9443], ["Al", "4i", 0.384, 0, 0.7144]], "relaxed_in": "r²SCAN", "starting_structure": "a calculated one from the Alexandria database"}, "values": {"filled_shells": {"Zr 4d": {"electrons_per_atom": 3.1, "centre_eV": -2.37, "lower_mark_eV": -6.4, "upper_mark_eV": -0.4}, "Au 5d": {"electrons_per_atom": 9.5, "centre_eV": -5.43, "lower_mark_eV": -6.6, "upper_mark_eV": -3.9}, "Al 3p": {"electrons_per_atom": 2.6, "centre_eV": -3.37, "lower_mark_eV": -6.9, "upper_mark_eV": -0.6}}, "states_at_the_fermi_level_per_eV_per_atom": 0.45, "mean_states_per_eV_per_atom_in_ranges_from_the_fermi_level": {"−1.5 to 0 eV": 0.57, "−0.3 to 0 eV": 0.52, "0 to 0.3 eV": 0.48, "0 to 1.5 eV": 0.59}, "shares_at_the_fermi_level_percent": {"Zr 4d": 55, "Al 3p": 17, "Au 5d": 10, "the rest": 18}, "states_at_the_fermi_level_per_eV_per_atom_of_its_element": {"Zr 4d": 0.73, "Au 5d": 0.1, "Al 3p": 0.34}}, "ground_state": {"method": "r²SCAN", "program": "our DFT code", "energy_above_hull_meV_per_atom": 27, "magnetic_order": "ferrimagnetic", "kind_of_order_is_decided_in_this_method": false}, "notes_on_the_results": {"notes": ["Within 1.5 eV of the Fermi level the density of states, per eV and atom and averaged over about 0.1 eV, is highest (0.71) at the upper end of that range. Within 1.5 eV of the Fermi level it is lowest (0.45) at the Fermi level.", "The remaining notes are on the crystal's structure and ground state.", "The magnetic order is undecided, since the lowest states are too close to rank with confidence. DFT often gives a metal weak moments that the real one lacks, so this one's may not be real."]}, "run_times": {"this_property": ["Our DFT code, r²SCAN single point with density of states (9 atoms, 9×9×9 k-mesh, 16×16×16 k-mesh for the density of states, spin-polarised): 2.7 min on 16 vCPUs (AMD EPYC)."]}}